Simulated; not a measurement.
{"formula": "PbBi2S4", "space_group": "Pnma", "property": "the elastic constants, and the bulk, shear and Young's moduli, in a hybrid", "method": {"name": "small strains in a hybrid, starting from the crystal as relaxed in PBE0", "program": "dft", "run_in": "PBE0", "as_run": ["The DFT code strained the relaxed crystal in PBE0. Its stresses are corrected for a coarse k-mesh by runs of r²SCAN."], "by_quantity": ["bulk modulus: PBE0, Hill's mean"], "in_general": "The crystal is strained slightly along each independent direction, in the hybrid that relaxed it and its own magnetic order. Each cell's atoms are relaxed on a coarse k-mesh, and r²SCAN's change of stress on a fine one corrects for that, except in a magnetic or correlated insulator, or where a strain nearly closes r²SCAN's gap. The moduli are Hill's means at 0 K. The DFT code relaxes the crystal and each strained cell's atoms, and gives the stresses. Our own scripts combine them and fit the constants."}, "notes": ["The DFT code strained the relaxed crystal in PBE0. Its stresses are corrected for a coarse k-mesh by runs of r²SCAN."], "caution": "Some of these results are doubtful; see the notes after them.", "values": {"bulk_modulus_in_GPa": 28, "shear_modulus_in_GPa": 18, "Young's_modulus_in_GPa": 45}, "structure": {"cell": {"a": 12.302, "b": 4.035, "c": 14.776}, "sites": [["Pb", "4c", 0.2227, 0.25, 0.1689], ["Bi", "4c", 0.0768, 0.25, 0.8992], ["Bi", "4c", 0.0652, 0.25, 0.3901], ["S", "4c", -0.0002, 0.25, 0.2123], ["S", "4c", 0.0774, 0.25, 0.585], ["S", "4c", 0.2815, 0.25, 0.8099], ["S", "4c", 0.3678, 0.25, 0.5261]], "relaxed_in": "PBE0", "starting_structure": "a measured one from the Crystallography Open Database"}, "notes_on_the_results": {"notes": ["Elastic constants in GPa (atoms relaxed under strains of about 1%, x along a and y in the plane of a and b): C₁₁ = 34.3, C₁₂ = 14.8, C₁₃ = 0.3, C₂₂ = 94.3, C₂₃ = 30.8, C₃₃ = 74.7, C₄₄ = 28.6, C₅₅ = 10.7, C₆₆ = 10.5.", "A polycrystal, by Hill's mean: bulk modulus 28.1 GPa, shear modulus 18.1 GPa, Young's modulus 44.7 GPa, Poisson's ratio 0.23. The crystal is so anisotropic that the mean is only a rough guide, since Reuss's and Voigt's bounds put the bulk modulus between 23.4 and 32.8 GPa.", "Held at PBE0's lattice and not its own, and with its atoms relaxed, r²SCAN gives a bulk modulus of 34.4 GPa and a shear modulus of 19.2 GPa."]}, "run_times": {"this_calculation": ["r²SCAN relaxation in a fixed cell for the elastic constants, 7 runs (28 atoms, 24 k-points): from 24 s (7 steps) to 95 s (8 steps) on 16 vCPUs, summing to 6.4 min.", "PBE0 relaxation in a fixed cell for the elastic constants, 6 runs (28 atoms, 6 k-points, 7 steps): 62 s to 2.1 min each on 16 vCPUs, summing to 9.1 min.", "r²SCAN single point for the elastic constants, 12 runs (28 atoms): from 13 s (6 k-points) to 31 s (24 k-points) on 4 vCPUs (AMD EPYC), summing to 4.0 min.", "Together these used 4.4 vCPU-hours."]}}